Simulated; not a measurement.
{"series": "A metal's adatom takes a ligand from the terrace and desorbs (the metal and its face: Nb on Nb(110); the element that it takes: Cl; the atoms of that element that it already has: 1; its other ligands, which are O atoms: 1)", "what_changes": "the atoms of that element on the cell's terrace", "about": "These values are gathered from the members' own records, and the series may have further members that aren't given here. A pair of members is compared in the methods that have both. The methods disagree on it if two put it in opposite orders, each by more than any stated margin, and it's otherwise too close to tell if one is within that margin. Signs are counted likewise. A percentage is null where the mean size is within the margin. Agreement between methods doesn't show that they're right.", "quantities": [{"quantity": "the barrier to the ligand's uptake, from the lowest earlier minimum, in eV", "methods_and_checks": ["Plane-wave PAW DFT on slabs in the DFT code, with no zero-point terms. A learned potential proposed the structures, r²SCAN+rVV10 converged them, and any other method is a single point on those. This sort of step hasn't been checked against measurements. In a related check of 14 measured bonds of H, O, Cl and I atoms to metals, r²SCAN+rVV10 overbound by a mean 12% (28% in the four with a halogen), where RPBE erred by 5%. RPBE has no dispersion term, so can put a state that dispersion binds, as it does a large adsorbed molecule, far too high. The methods' agreement is therefore also counted without it. Each member's path starts from just one arrangement. So a difference of several tenths of an eV, or as much as a barrier itself, may only reflect the side from which the ligand comes, or a missed path."], "members": [{"member": "1", "note": "Its own record lists a doubt. It counts from a form of the surface 0.13 eV below the prepared one. One of its adsorbed product's ligands still sits in a hollow of the terrace.", "r²SCAN+rVV10": 0.55, "rev-vdW-DF2": 0.49, "RPBE": 0.54}, {"member": "4", "note": "Its own record lists a doubt.", "r²SCAN+rVV10": 0.57, "rev-vdW-DF2": 0.51, "RPBE": 0.52}, {"member": "6", "note": "Its own record lists a doubt. The barrier's saddle is that of the approach across the terrace, with the new bond's atoms still 4.0 Å apart. The new bond forms over another saddle than the barrier's, which r²SCAN+rVV10 puts at +0.48 eV from the surface before the step.", "r²SCAN+rVV10": 0.55, "rev-vdW-DF2": 0.45, "RPBE": 0.43}], "agreement": {"margin": 0.03, "all methods but RPBE": {"on_each_member's_sign": {"agree": 3, "disagree": 0}, "on_each_pair's_order": {"agree": 0, "disagree": 0, "too_close_to_tell": 3}}, "all methods": {"on_each_member's_sign": {"agree": 3, "disagree": 0}, "on_each_pair's_order": {"agree": 0, "disagree": 0, "too_close_to_tell": 3}}, "rev-vdW-DF2 against r²SCAN+rVV10": {"on_each_member's_sign": {"agree": 3, "disagree": 0}, "on_each_pair's_order": {"agree": 0, "disagree": 0, "too_close_to_tell": 3}, "mean_difference": -0.0733, "mean_absolute_difference_as_percent_of_the_mean_size": 13.2, "mean_absolute_difference_in_changes_between_members_as_percent_of_their_mean_size": null}, "RPBE against r²SCAN+rVV10": {"on_each_member's_sign": {"agree": 3, "disagree": 0}, "on_each_pair's_order": {"agree": 0, "disagree": 0, "too_close_to_tell": 3}, "mean_difference": -0.06, "mean_absolute_difference_as_percent_of_the_mean_size": 10.8, "mean_absolute_difference_in_changes_between_members_as_percent_of_their_mean_size": null}}}, {"quantity": "the reaction energy of the ligand's uptake, to the lowest adsorbed product found, in eV", "methods_and_checks": ["Plane-wave PAW DFT on slabs in the DFT code, with no zero-point terms. A learned potential proposed the structures, r²SCAN+rVV10 converged them, and any other method is a single point on those. This sort of step hasn't been checked against measurements. In a related check of 14 measured bonds of H, O, Cl and I atoms to metals, r²SCAN+rVV10 overbound by a mean 12% (28% in the four with a halogen), where RPBE erred by 5%. RPBE has no dispersion term, so can put a state that dispersion binds, as it does a large adsorbed molecule, far too high. The methods' agreement is therefore also counted without it."], "members": [{"member": "1", "note": "Its own record lists a doubt. It counts from a form of the surface 0.13 eV below the prepared one. One of its adsorbed product's ligands still sits in a hollow of the terrace.", "r²SCAN+rVV10": 0.44, "rev-vdW-DF2": 0.4, "RPBE": 0.46}, {"member": "4", "note": "Its own record lists a doubt.", "r²SCAN+rVV10": 0.37, "rev-vdW-DF2": 0.34, "RPBE": 0.34}, {"member": "6", "note": "Its own record lists a doubt.", "r²SCAN+rVV10": 0.19, "rev-vdW-DF2": 0.16, "RPBE": 0.19}], "agreement": {"margin": 0.03, "all methods but RPBE": {"on_each_member's_sign": {"agree": 3, "disagree": 0}, "on_each_pair's_order": {"agree": 3, "disagree": 0}}, "all methods": {"on_each_member's_sign": {"agree": 3, "disagree": 0}, "on_each_pair's_order": {"agree": 3, "disagree": 0}}, "rev-vdW-DF2 against r²SCAN+rVV10": {"on_each_member's_sign": {"agree": 3, "disagree": 0}, "on_each_pair's_order": {"agree": 3, "disagree": 0}, "mean_difference": -0.0333, "mean_absolute_difference_as_percent_of_the_mean_size": 10.0, "mean_absolute_difference_in_changes_between_members_as_percent_of_their_mean_size": 4.0}, "RPBE against r²SCAN+rVV10": {"on_each_member's_sign": {"agree": 3, "disagree": 0}, "on_each_pair's_order": {"agree": 3, "disagree": 0}, "mean_difference": -0.00333, "mean_absolute_difference_as_percent_of_the_mean_size": 5.0, "mean_absolute_difference_in_changes_between_members_as_percent_of_their_mean_size": 20.0}}}, {"quantity": "the desorption energy of the lowest adsorbed product found, in eV", "methods_and_checks": ["Plane-wave PAW DFT on slabs in the DFT code, with no zero-point terms. A learned potential proposed the structures, r²SCAN+rVV10 converged them, and any other method is a single point on those. This sort of step hasn't been checked against measurements. In a related check of 14 measured bonds of H, O, Cl and I atoms to metals, r²SCAN+rVV10 overbound by a mean 12% (28% in the four with a halogen), where RPBE erred by 5%. RPBE has no dispersion term, so can put a state that dispersion binds, as it does a large adsorbed molecule, far too high. The methods' agreement is therefore also counted without it."], "members": [{"member": "1", "note": "Its own record lists a doubt. One of its adsorbed product's ligands still sits in a hollow of the terrace.", "r²SCAN+rVV10": 5.67, "rev-vdW-DF2": 5.18, "RPBE": 3.3}, {"member": "4", "note": "Its own record lists a doubt.", "r²SCAN+rVV10": 5.47, "rev-vdW-DF2": 4.99, "RPBE": 3.05}, {"member": "6", "note": "Its own record lists a doubt.", "r²SCAN+rVV10": 5.13, "rev-vdW-DF2": 4.67, "RPBE": 2.61}], "agreement": {"margin": 0.03, "all methods but RPBE": {"on_each_member's_sign": {"agree": 3, "disagree": 0}, "on_each_pair's_order": {"agree": 3, "disagree": 0}}, "all methods": {"on_each_member's_sign": {"agree": 3, "disagree": 0}, "on_each_pair's_order": {"agree": 3, "disagree": 0}}, "rev-vdW-DF2 against r²SCAN+rVV10": {"on_each_member's_sign": {"agree": 3, "disagree": 0}, "on_each_pair's_order": {"agree": 3, "disagree": 0}, "mean_difference": -0.477, "mean_absolute_difference_as_percent_of_the_mean_size": 8.8, "mean_absolute_difference_in_changes_between_members_as_percent_of_their_mean_size": 5.6}, "RPBE against r²SCAN+rVV10": {"on_each_member's_sign": {"agree": 3, "disagree": 0}, "on_each_pair's_order": {"agree": 3, "disagree": 0}, "mean_difference": -2.44, "mean_absolute_difference_as_percent_of_the_mean_size": 44.9, "mean_absolute_difference_in_changes_between_members_as_percent_of_their_mean_size": 27.8}}}, {"quantity": "the reaction energy, to the product in the gas, in eV", "methods_and_checks": ["Plane-wave PAW DFT on slabs in the DFT code, with no zero-point terms. A learned potential proposed the structures, r²SCAN+rVV10 converged them, and any other method is a single point on those. This sort of step hasn't been checked against measurements. In a related check of 14 measured bonds of H, O, Cl and I atoms to metals, r²SCAN+rVV10 overbound by a mean 12% (28% in the four with a halogen), where RPBE erred by 5%. RPBE has no dispersion term, so can put a state that dispersion binds, as it does a large adsorbed molecule, far too high. The methods' agreement is therefore also counted without it."], "members": [{"member": "1", "note": "Its own record lists a doubt. It counts from a form of the surface 0.13 eV below the prepared one. One of its adsorbed product's ligands still sits in a hollow of the terrace.", "r²SCAN+rVV10": 6.11, "rev-vdW-DF2": 5.57, "RPBE": 3.76}, {"member": "4", "note": "Its own record lists a doubt.", "r²SCAN+rVV10": 5.84, "rev-vdW-DF2": 5.33, "RPBE": 3.4}, {"member": "6", "note": "Its own record lists a doubt.", "r²SCAN+rVV10": 5.32, "rev-vdW-DF2": 4.83, "RPBE": 2.8}], "agreement": {"margin": 0.03, "all methods but RPBE": {"on_each_member's_sign": {"agree": 3, "disagree": 0}, "on_each_pair's_order": {"agree": 3, "disagree": 0}}, "all methods": {"on_each_member's_sign": {"agree": 3, "disagree": 0}, "on_each_pair's_order": {"agree": 3, "disagree": 0}}, "rev-vdW-DF2 against r²SCAN+rVV10": {"on_each_member's_sign": {"agree": 3, "disagree": 0}, "on_each_pair's_order": {"agree": 3, "disagree": 0}, "mean_difference": -0.513, "mean_absolute_difference_as_percent_of_the_mean_size": 8.9, "mean_absolute_difference_in_changes_between_members_as_percent_of_their_mean_size": 6.3}, "RPBE against r²SCAN+rVV10": {"on_each_member's_sign": {"agree": 3, "disagree": 0}, "on_each_pair's_order": {"agree": 3, "disagree": 0}, "mean_difference": -2.44, "mean_absolute_difference_as_percent_of_the_mean_size": 42.3, "mean_absolute_difference_in_changes_between_members_as_percent_of_their_mean_size": 21.5}}}]}